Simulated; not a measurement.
{"formula": "Sr4MgZn2", "space_group": "R-3m", "property": "plasma frequency and Fermi velocity", "method": {"name": "r²SCAN", "program": "The DFT code and BoltzTraP2 26.3.1", "known_error": "In our tests on 28 metals, its plasma frequencies missed the measured ones by 13% in the median and were mostly too high, most of all in the magnets Fe and FeSn, at 1.7 and 2.6 times the measured."}, "notes": ["BoltzTraP2 interpolated the bands from 338 irreducible k-points. The sums over the Fermi surface are at 300 K, without spin–orbit coupling. The plasma frequency is Drude's, unscreened. All electrons are taken to have one mean free path λ, which isn't calculated. Correlations that make electrons heavier are left out.", "These are the figures of the magnetic order that is given, and can change much with that order."], "values": {"plasma_frequency_eV": 1.74, "rms_fermi_velocity_1e5_m_per_s": 2.58, "resistivity_times_mean_free_path_1e-16_ohm_m2": 47.2, "lowest_plasma_frequency_eV": 1.65, "highest_plasma_frequency_eV": 1.9, "resistivity_times_mean_free_path_along_best_axis_1e-16_ohm_m2": 42.3, "resistivity_times_mean_free_path_along_worst_axis_1e-16_ohm_m2": 50.1}, "structure": {"cell": {"a": 5.655, "c": 27.054}, "sites": [["Sr", "6c", 0, 0, 0.1283], ["Sr", "6c", 0, 0, 0.3802], ["Mg", "3a", 0, 0, 0], ["Zn", "6c", 0, 0, 0.2552]], "relaxed_in": "r²SCAN", "starting_structure": "a calculated one from the Alexandria database"}, "ground_state": {"method": "r²SCAN", "program": "dft", "energy_above_hull_meV_per_atom": null, "magnetic_order": "antiferromagnetic"}, "notes_on_the_results": {"notes": ["The plasma frequency is 1.65 eV in the ab plane and 1.90 along c, with a root mean square of 1.74. On their own k-mesh, these sums have 0.62 states per eV and atom at the Fermi level.", "The resistivity times λ is 50.1 × 10⁻¹⁶ Ω m² in the ab plane and 42.3 along c, with a harmonic mean of 47.2.", "The remaining notes are on the crystal's structure and ground state.", "The spin density's absolute value adds up to 1.45 μB per formula unit, and the moments within atomic spheres, without their signs, to 0.41. Before it's relaxed, this state lies 2.3 meV per atom below the one without spin, and 2.6 on a finer k-mesh. DFT often gives a metal weak moments that the real one lacks, so this one's may not be real.", "The lowest ferrimagnetic state lies 1.8 meV per atom above this one, with the full k-points and before either is relaxed.", "The energy above the hull has no value, since the competing phases weren't searched for spins that no one atom holds, which could lower them too. The crystal's state without spin lies at least 83 meV per atom above the hull, by our list of measured and predicted phases in the same method, and perhaps much more."]}, "run_times": {"this_property": ["r²SCAN single point with band energies, 3 runs (14 atoms, 196 k-points, spin-polarised): from 3.3 min (bands at 49 k-points) to 3.4 min (bands at 21 k-points) on 4 vCPUs (Intel Xeon), summing to 10 min.", "r²SCAN single point with band energies, 4 runs (14 atoms, 196 k-points, spin-polarised): from 74 s to 3.7 min (both of those: bands at 320 k-points) on 16 vCPUs (Intel Xeon), summing to 9.2 min.", "BoltzTraP2, band interpolation and Boltzmann transport, 4 runs (14 atoms): from 3 s (18 bands, 21 irreducible k-points) to 7 s (20 bands, 338 irreducible k-points) on 4 vCPUs, summing to 20 s.", "Together these used 3.1 vCPU-hours."]}}